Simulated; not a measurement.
{"formula": "Ga4As3P", "space_group": "P-43m", "property": "point defect", "of": {"defect": "As on P's site"}, "method": {"name": "r²SCAN supercell at one k-point, searched from several starting structures in PBEsol, corrected for its size, and set against HSE06's band edges", "program": "VASP 6.6.1, with our DFT code for the band edges and the permittivity, and pydefect 0.10.1 for the correction", "known_error": "This sort of defect wasn't checked systematically, but donors' levels deeper than 0.1 eV were 0.4 eV from measured ones on average, and anion vacancies' 0.6 eV; formation energies were 0.5 eV off for Schottky and Frenkel pairs, nearly all in halides, and a like calculation of neutral oxygen vacancies was 0.8 eV off."}, "notes": ["Charges from +2 to −2 were calculated, in a supercell of 48 atoms whose images lie 9.7 Å apart. There, at one mean-value k-point, away from Γ, VASP relaxed twelve defect structures with PBEsol, and then, with r²SCAN, the best at each charge that the defect held. A relaxation stops, often at its first step in the second functional, once it is predicted to gain under 4 meV more in the first or 8 meV in the second, and that gain is counted. One that runs out of steps may have up to 50 meV left. The size correction (after Kumagai and Oba) uses a static permittivity of 12.9.", "An electron that might trap itself beside it wasn't sought. Only the nearest neighbours are listed, so longer bonds may be left out.", "The remaining notes are on the crystal's structure and ground state.", "The gap in r²SCAN is typically 20 to 30% too narrow, by our tests."], "values": {"host_band_gap_eV": 1.67, "stable_charges": [0], "transition_levels": [], "formation_energy_with_fermi_level_at_valence_band_top_eV": {"0": -0.03}, "formation_energy_with_fermi_level_in_mid_gap_eV": -0.03, "growth_for_these_energies": {"favours_the_defect": "most", "chemical_potentials_from_elements_at_0_K_eV": {"As": 0.0, "P": -0.14}, "in_equilibrium_with": ["the phases into which the crystal would decompose, in its place", "solid GaAs from the Materials Project"]}}, "structure": {"cell": {"a": 5.611}, "sites": [["Ga", "4e", 0.2457, 0.2457, 0.2457], ["As", "3c", 0, 0.5, 0.5], ["P", "1a", 0, 0, 0]], "relaxed_in": "r²SCAN", "starting_structure": "an ordered model of a disordered alloy, made by putting other elements into a structure from the Materials Project or the Crystallography Open Database and relaxing it with the learned potential PET-OMat"}, "ground_state": {"method": "r²SCAN", "program": "our DFT code", "energy_above_hull_meV_per_atom": 5, "magnetic_order": "none"}, "notes_on_the_results": {"notes": ["Aligned by the mean electrostatic potential, HSE06's valence-band top lies 0.18 eV below r²SCAN's, and its conduction-band bottom 0.23 eV above r²SCAN's, whose gap is 1.26 eV with the supercell's settings. Unless it is said below, a deep level stays put while those edges move, so its depth changes by that edge's shift.", "The defect is neutral at every Fermi level, with no level in the gap.", "At a charge of 0, it has 4 Ga at 2.45 Å, where P had 4 Ga at 2.39 Å.", "These energies put the crystal 5 meV per atom above its competing phases of other formulas, which is within the functional's error, so it is taken as level with them, which narrows the chemical potentials' range or fixes them.", "When neutral it costs about nothing, so it mixes freely with the host."]}, "run_times": {"this_property": ["Our DFT code, r²SCAN single point (8 atoms, 54 k-points): 6 s on 4 vCPUs (AMD EPYC).", "Our DFT code, HSE06 single point with band energies (8 atoms, 5×5×5 k-mesh, bands at 2 k-points): 35 s on 16 vCPUs (AMD EPYC).", "Our DFT code, r²SCAN single point with band energies (8 atoms, 5×5×5 k-mesh, bands at 4 k-points): 7 s on 4 vCPUs (AMD EPYC).", "Our DFT code, r²SCAN DFPT Γ-point phonons, permittivity and Born charges with their ground state (8 atoms, 128 k-points, 432-point k-mesh for the density and further k-points of its own for the field's response): 66 s on 16 vCPUs (AMD EPYC).", "pydefect, finite-size charge corrections, 11 runs: 2 s each on 4 vCPUs, summing to 22 s.", "Its runs, timed or not, include those on the perfect crystal, and any on an element, but not those behind its hull of competing phases."]}}